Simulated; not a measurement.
{"formula": "TlScTe2", "space_group": "R-3m", "property": "band gap", "method": {"name": "HSE06, without phonons or spin–orbit coupling, but for the values that name the coupling", "program": "dft", "known_error": "In our tests on 56 compounds of Tl, Pb or Bi, HSE06 without spin–orbit coupling missed the measured gap by 0.5 eV on average, and was usually too wide."}, "notes": ["The change that spin–orbit coupling makes to the gap is from HSE06 made self-consistent with it.", "In our tests on 16 gaps under 4 eV, HSE06 with the coupling was 0.2 eV narrower than measured on average, and it can be 1 eV narrower in an ionic crystal.", "Coordinates of k are in the reciprocal axes of the conventional cell."], "values": {"band_gap_eV": 0.51, "gap_type": "indirect", "valence_top_at": "zone-boundary point k = (0, 0, 1.5)", "conduction_bottom_at": "zone-boundary point k = (0.5, 0, 0.5)", "least_direct_gap_eV": 1.09, "least_direct_gap_at": "zone-boundary point k = (0, 0, 1.5)", "band_gap_with_spin_orbit_eV": 0.35, "least_direct_gap_with_spin_orbit_eV": 0.92}, "structure": {"cell": {"a": 4.226, "c": 24.138}, "sites": [["Tl", "3a", 0, 0, 0], ["Sc", "3b", 0, 0, 0.5], ["Te", "6c", 0, 0, 0.2349]], "relaxed_in": "r²SCAN+rVV10", "starting_structure": "a calculated one from the Materials Project"}, "ground_state": {"method": "r²SCAN+rVV10", "program": "dft", "energy_above_hull_meV_per_atom": 0, "band_gap_eV": 0.16, "band_gap_with_spin_orbit_eV": 0.0, "magnetic_order": "none"}, "run_times": {"this_property": ["HSE06 single point with band energies (4 atoms, 196 k-points, bands at 4 k-points): 19 s on 16 vCPUs (AMD EPYC).", "HSE06+SOC single point with band energies, 2 runs (4 atoms, 196 k-points): 2.0 min (bands at 3 k-points) and 2.8 min (bands at 1 k-point) on 16 vCPUs (AMD EPYC).", "Together these used 81 vCPU-minutes."]}}